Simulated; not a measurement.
{"formula": "MnCuAl2", "space_group": "P4/mmm", "property": "electric field gradients and quadrupole couplings", "method": {"name": "r²SCAN", "program": "dft", "known_error": "In our tests on 74 crystals, none a known magnet or with a U, 83 quadrupole couplings lay typically 10% from the measured ones, but small ones can be far off, and in four salts with nearly degenerate d orbitals Fe's Mössbauer splittings were mostly 1.6 to 3 times too large."}, "notes": ["The gradients are for atoms at rest. Vzz is the tensor's principal value of largest size. A coupling is the size of eQVzz/h, for the isotope's tabulated quadrupole moment Q (Stone, IAEA, INDC(NDS)-0833, 2021).", "The gradients are those of the magnetic state, whose order, uneven filling of the orbitals or slight distortion can give a site a gradient or an asymmetry that the structure's symmetry forbids. Where it makes a site's atoms differ, the largest is given. An NQR line leaves out the hyperfine field of that order, which would split it.", "The remaining notes are on the crystal's structure and ground state.", "r²SCAN can give a metal moments that are too large, or that the real one lacks, and can choose the wrong order."], "caution": "Some of these results are doubtful; see the notes after them.", "structure": {"cell": {"a": 2.811, "c": 6.75}, "sites": [["Mn", "1a", 0, 0, 0], ["Cu", "1b", 0, 0, 0.5], ["Al", "2h", 0.5, 0.5, 0.2576]], "relaxed_in": "r²SCAN", "starting_structure": "a calculated one from the Materials Project"}, "values": {"sites": {"Mn": {"Vzz_1e21_V_per_m2": 4.43, "asymmetry": 0.0, "isotope": "55Mn", "quadrupole_coupling_size_MHz": 35.3, "highest_NQR_line_MHz": 10.6}, "Cu": {"Vzz_1e21_V_per_m2": 0.98, "asymmetry": 0.0, "Vzz_axis": "along c", "isotope": "63Cu", "quadrupole_coupling_size_MHz": 5.24, "highest_NQR_line_MHz": 2.62}, "Al": {"Vzz_1e21_V_per_m2": -0.02}}}, "ground_state": {"method": "r²SCAN", "program": "dft", "energy_above_hull_meV_per_atom": 0, "magnetic_order": "antiferromagnetic"}, "notes_on_the_results": {"notes": ["By Löwdin's projections, Cu's d orbitals hold 9.71 electrons, and dxy + dx²−y² − (dxz + dyz)/2 − dz² is +0.01, with z along the axis of Vzz. These counts move charge from anions to cations, so they compare only between sites with like neighbours, and to about 0.03 electron. A positive imbalance makes Vzz more positive, but uneven p orbitals, which aren't counted, often outweigh it.", "At Mn and Al, a coarser mesh of k-points may change the gradient by up to a quarter, or by 0.04 × 10²¹ V/m² where it is small.", "At Al the asymmetry comes out as 0.00, and 27Al's coupling and highest NQR line as 0.067 and 0.02 MHz. Only Vzz is given as a value, and it shows only that the gradient is near zero, since in a metal so small a one may be mostly the k-mesh's noise."]}, "run_times": {"this_property": ["r²SCAN single point with electric field gradients, 2 runs (8 atoms, spin-polarised): 15 s (1,734 k-points) and 25 s (3,600 k-points) on 16 vCPUs (AMD EPYC).", "r²SCAN single point (8 atoms, 1,944 k-points, spin-polarised): 22 s on 16 vCPUs (AMD EPYC).", "Together these used 17 vCPU-minutes."]}}